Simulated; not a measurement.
{"formula": "Sr2AlSi", "space_group": "P2_1/m", "property": "optical response and colour of a metal", "method": {"name": "r²SCAN", "program": "dft", "known_error": "In our tests on 21 metals, its reflectance near 633 nm missed the measured one by 4 percentage points in the median, but by 19 to 28 in copper, TiN and AuAl₂, and in an earlier test by 38 in VN."}, "notes": ["The spectrum is that of independent particles, without local fields or spin–orbit coupling. The free electrons' damping isn't calculated, but taken as 0.1 eV. The transitions between bands are smeared by 0.1 eV, and their lifetimes, which would smooth peaks and dips, are left out.", "A reflectance is a flat surface's at normal incidence, and the colour is that of its mirror reflection in daylight. They and ε are means over polarisations. The film is free-standing and has that mean ε, and the sunlight is AM1.5G. The sphere is far smaller than the wavelength, and a value for a range is a mean over photon energy. The dip is the lowest clear local minimum from 390 to 750 nm, and its place is only rough.", "The lowest plasmon is taken as the first energy at which ε₁ rises through zero with an ε₂ under 2, or under 5 if that zero is sharp. The strongest peak of energy loss can lie far higher. Over 8 eV ε₁ often grazes zero, so the plasmon can be many eV wide, and another zero could have counted. Its energy hasn't been tested against measurement."], "structure": {"cell": {"a": 6.429, "b": 4.249, "c": 9.37, "beta": 107.19}, "sites": [["Sr", "2e", 0.2043, 0.25, 0.4253], ["Sr", "2e", 0.7176, 0.25, 0.9329], ["Al", "2e", 0.6581, 0.25, 0.2782], ["Si", "2e", 0.1577, 0.25, 0.7823]], "relaxed_in": "r²SCAN", "starting_structure": "a calculated one from the Alexandria database"}, "values": {"unscreened_plasma_energy_of_free_electrons_eV": 2.06, "least_unscreened_plasma_energy_over_polarisations_eV": 1.34, "polarisation_of_plasmon_and_onset": "in the direction in which the crystal conducts best", "lowest_plasmon_eV": 11.43, "interband_onset_eV": null, "reflectance_percent": {"450 nm": 42, "550 nm": 38, "633 nm": 46, "650 nm": 46}, "permittivity_at_633_nm": {"ε1": 4.2, "ε2": 14}, "dip_in_reflectance": {"wavelength_nm": 540, "reflectance_percent": 38}, "interband_ε2": {"0.5 eV": 3.9, "0.75 eV": 8.2, "1 eV": 9.7, "1.25 eV": 10, "1.5 eV": 13, "2 eV": 13, "3 eV": 11, "5 eV": 5.9}, "colour_CIELAB": {"L*": 70, "a*": 5, "b*": -1, "C*": 5}, "sunlight_absorbed_by_an_opaque_piece_percent": 59, "daylight_through_a_10_nm_film_percent": 36, "width_of_hyperbolic_range_eV": 0.04, "absorption_of_a_small_sphere_in_water_um2_per_um3": {"400 to 700 nm": 16, "700 to 1350 nm": 5.2}, "mean_interband_ε2_from_800_to_2500_nm": 9.3}, "ground_state": {"method": "r²SCAN", "program": "dft", "energy_above_hull_meV_per_atom": 33, "magnetic_order": "none"}, "notes_on_the_results": {"notes": ["The free electrons' plasma energy is 2.06 eV (2.4 at 35° from c, 2.3 along b and 1.3 at 18° from a). The plasmon is given for light polarised in the direction in which the crystal conducts best. That polarisation's ε₁ first rises through zero at 0.59 eV, but with an ε₂ of 9.4 that is too damped to count as a plasmon. The lowest zero that is sharp, or has little loss, is the plasmon at 11.43 eV.", "Up to 8 eV, the mean ε₂ of the transitions between bands has a local peak of 16 at 1.8 eV. For light polarised in the direction in which the crystal conducts best, the ε₂ of the transitions between bands is already over 1 at 0.3 eV, the lowest energy that is looked at, so no onset is given. A clear window, in which it stays under 1 just above the plasmon, is looked for only where the plasmon lies under 5 eV.", "At 633 nm, by axis, ε is −4.4 + 18i along b, 6.5 + 10i at 34° from c and 10 + 14i at 17° from a. Depending on the polarisation, the reflectance runs from 37 to 57%, a contrast of 21 points by the unrounded values.", "The absorption of a small sphere of it in water has no strong, clear peak between 0.5 and 5 eV, but rises to 90 μm² per μm³ by 5 eV. The sphere's plasmon needs ε₁ near −3.5 and a small ε₂.", "From 3.08 eV to 4.76 eV, ε₁ is negative for one polarisation and positive for another, and that is the widest of several such stretches. But to count as hyperbolic it has to be larger in size than ε₂ in both, and no such range is 0.05 eV wide. Within that stretch it comes nearest at 3.65 eV, where ε is −4.0 + 9.9i along b and 3.7 + 9.5i at 37° from c.", "The remaining notes are on the crystal's structure and ground state.", "Another structure of this formula, one built by analogy with a form of Sr₂GaSi, in space group Amm2, lies 12 meV per atom below the crystal."]}, "run_times": {"this_property": ["r²SCAN single point with independent-particle optics (8 atoms, 240 k-points, 120-point k-mesh for the optics, 115 bands, k·p interpolation between the k-points): 98 s on 4 vCPUs (AMD EPYC)."]}}